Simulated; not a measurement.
{"formula": "BaSn2S4", "space_group": "Pnma", "property": "spin–orbit splittings at the band edges", "method": {"name": "r²SCAN with spin–orbit coupling", "program": "dft", "known_error": "In our tests on 11 semiconductors with no atom heavier than tellurium, r²SCAN's split-off energies were typically 5% under the measured ones (in Carrier and Wei, arXiv:cond-mat/0403409), while its gaps are usually too narrow, and its spin splittings have had only one test against measurement (Sakano et al., arXiv:1205.3005)."}, "notes": ["The bands, and so the gap, were made self-consistent with spin–orbit coupling, with no atom moved.", "The crystal has an inversion, which with time reversal keeps every level twofold, so no band's spins are split.", "Coordinates of k are in the reciprocal axes of the conventional cell.", "The remaining notes are on the crystal's structure and ground state.", "The gap in r²SCAN+rVV10 is typically 20 to 30% too narrow, by our tests."], "values": {"r²SCAN_gap_without_the_coupling_eV": 1.55, "r²SCAN_gap_with_the_coupling_eV": 1.54, "valence_top_at": "Γ", "conduction_bottom_at": "near k = (0.08, 0, 0.27)", "valence_spin_splitting_meV": 0, "valence_spin_splitting_coefficient_α_eV_Å": 0, "conduction_spin_splitting_meV": 0, "conduction_spin_splitting_coefficient_α_eV_Å": 0}, "structure": {"cell": {"a": 14.942, "b": 8.839, "c": 6.649}, "sites": [["Ba", "4c", 0.2287, 0.25, 0.4689], ["Sn", "4a", 0, 0, 0], ["Sn", "4c", 0.419, 0.25, 0.9047], ["S", "4c", 0.0642, 0.25, 0.7548], ["S", "4c", 0.4219, 0.25, 0.2621], ["S", "8d", 0.1563, 0.5375, 0.2546]], "relaxed_in": "r²SCAN+rVV10", "starting_structure": "a calculated one from the Alexandria database"}, "ground_state": {"method": "r²SCAN+rVV10", "program": "dft", "energy_above_hull_meV_per_atom": 102, "magnetic_order": "none"}, "notes_on_the_results": {"notes": ["Without the coupling, neither edge is a threefold level that lies clear of the other bands, so no split-off energy is given."]}, "run_times": {"this_property": ["r²SCAN single point (28 atoms, 12 k-points): 17 s on 4 vCPUs (AMD EPYC).", "r²SCAN single point (28 atoms, 48 k-points): 17 s on 16 vCPUs (AMD EPYC).", "r²SCAN single point with band energies, 3 runs (28 atoms, 12 k-points): from 10 s (bands at 7 k-points) to 16 s (bands at 22 k-points) on 16 vCPUs (AMD EPYC), summing to 39 s.", "r²SCAN+SOC single point with band energies (28 atoms, 12 k-points, with a search for the band edges over many further k-points): 45 s on 16 vCPUs (AMD EPYC).", "Together these used 28 vCPU-minutes."]}}